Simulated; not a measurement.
{"material": "amorphous Lu₀.₇Si₀.₃O₁.₆₅ on InGaAs₂", "family": "amorphous insulators on silicon, germanium and other cubic channels", "design": {"channel": "InGaAs2", "host": "Lu", "guest": "Si", "share": 0.3, "nitrogen": 0}, "what": "one periodic stack of amorphous Lu₀.₇Si₀.₃O₁.₆₅ and InGaAs₂(001), with two interfaces", "formula": "Ga24In24Lu38As40O101Si16", "method": "A stack is periodic, with two abrupt interfaces on InGaAs₂(001), and has no native oxide, interlayer, hydrogen or fixed charge. Both of the channel's faces end in Ga and In. The insulator has just enough extra anions to take the electrons of the faces' cut bonds. The channel is an unstrained, ordered cell of eight atoms, and not a random alloy. The insulator was melted and quenched between the faces by the learned potential PET-MAD, with every mass set to 25 u, under restraints that keep the channel whole, its back bonds free of anions, the anions apart and the film unpolarised. Then r²SCAN relaxed it for up to about eight steps at one k-point, with the channel's inner planes held, and lined up the two sides by the potentials at their atoms. The insulator's edges are medians over 6 cells of the glass alone, which PET-MAD quenched and r²SCAN relaxed. They are from PBE0 with 1/ε∞ of exact exchange, in one snapshot of PET-MAD's zero-point and 300 K vibrations. The channel's edges are HSE06's at r²SCAN's lattice, with the valence edge raised as spin–orbit coupling raises r²SCAN's. The code is our DFT code, but for the channel's lattice and spin–orbit shift and the glass's ε∞, which are VASP's.", "check_against_measurements": {"summary": "This method failed its check, against internal photoemission from one group on 12 channels and photoemission from seven groups on silicon. Between channels, a change in the insulator's conduction edge over the channel's valence edge was 0.68 eV off (root mean square), where 0.5 was allowed and predicting no change gives 0.70. A change of insulator was 0.69 eV off for electrons, against 0.64, and 0.87 for holes, against 0.92. Without silica, both were about twice as far off as predicting no change. Against internal photoemission, the conduction edges of insulators other than silica lay 0.5 eV too low on silicon, on average, and 0.5 eV too high on germanium. Barriers for holes were 0.7 eV too high on average, and Al₂O₃'s and HfO₂'s on silicon 0.9 to 2.3 eV too high. Nine of the alloy channels weren't compared, SiGe among them. The channel's gap, which the barrier for electrons subtracts, is unchecked, as are the density, the permittivity and the bonds.", "properties": {}}, "caveats": ["The potential feels no long-range field, and it sets where the ions near the interface end up, and so the interface's dipole. Melting eight pairs again in r²SCAN moved their mean barriers by up to 0.7 eV, and the standard errors leave that out.", "A stack has a gap if r²SCAN gives it over 0.3 eV at its one k-point. The others are averaged in, and the mean is unsound if they are the majority.", "By our own rule, a cell is partly crystallised if its cations' strongest Bragg peak is over half a perfect crystal's. Glassy ones have 0.15 to 0.4 of it, and some lie between.", "The hybrid's gaps of these glasses can miss those of real films by about 2 eV either way. Silica's is 9.9 eV against a measured 8.9 (Afanas'ev and Stesmans, 2000)."], "this_stack": {"electron_barrier_ev": 3.215, "hole_barrier_ev": 2.852, "r2scan_gap_at_one_k_point_ev": 1.501}, "mean_of_all_stacks": {"electron_barrier_ev": 3.124, "hole_barrier_ev": 2.944, "percent_with_a_gap": 100.0}, "partly_crystallised": false, "strongest_bragg_peak_of_the_cations": 0.178, "mean_atom_of_the_channel_faces": {"bonds_to_insulator_anions": 2.188, "bonds_to_insulator_cations": 0.188, "bonds_along_the_face": 0.0, "share_with_under_four_bonds": 0.062}, "largest_force_left_ev_angstrom": 0.042, "quench_ps": 14.1, "structure_from_learned_potential": {"lattice_angstrom": [[11.782, 0.0, 0.0], [0.0, 11.782, 0.0], [0.0, 0.0, 31.263]], "sites_fractional": [["Ga", 0.9878, 0.9872, 0.4624], ["In", 0.2723, 0.2684, 0.4678], ["Ga", 0.9876, 0.5342, 0.4704], ["In", 0.2351, 0.6876, 0.4706], ["Ga", 0.5358, 0.9984, 0.4698], ["In", 0.7233, 0.2489, 0.4764], ["Ga", 0.5032, 0.5248, 0.4809], ["In", 0.778, 0.7634, 0.4612], ["As", 0.1092, 0.3838, 0.4297], ["As", 0.3934, 0.118, 0.4273], ["As", 0.1233, 0.8632, 0.4255], ["As", 0.3954, 0.6207, 0.4214], ["As", 0.6089, 0.3783, 0.4247], ["As", 0.8801, 0.1381, 0.4275], ["As", 0.6263, 0.8752, 0.4188], ["As", 0.8888, 0.6291, 0.413], ["Ga", 0.0014, 0.2542, 0.3784], ["In", 0.2499, 0.9996, 0.3785], ["Ga", 0.0084, 0.7585, 0.3735], ["In", 0.2481, 0.4967, 0.3769], ["Ga", 0.5036, 0.2513, 0.3774], ["In", 0.7588, 0.0104, 0.3755], ["Ga", 0.5017, 0.7525, 0.3749], ["In", 0.7437, 0.4921, 0.3759], ["As", 0.1151, 0.125, 0.3297], ["As", 0.385, 0.375, 0.3297], ["As", 0.1151, 0.625, 0.3297], ["As", 0.385, 0.875, 0.3297], ["As", 0.6151, 0.125, 0.3297], ["As", 0.885, 0.375, 0.3297], ["As", 0.6151, 0.625, 0.3297], ["As", 0.885, 0.875, 0.3297], ["Ga", 0.0, 0.0, 0.2826], ["In", 0.25, 0.25, 0.2826], ["Ga", 0.0, 0.5, 0.2826], ["In", 0.25, 0.75, 0.2826], ["Ga", 0.5, 0.0, 0.2826], ["In", 0.75, 0.25, 0.2826], ["Ga", 0.5, 0.5, 0.2826], ["In", 0.75, 0.75, 0.2826], ["As", 0.1151, 0.375, 0.2355], ["As", 0.385, 0.125, 0.2355], ["As", 0.1151, 0.875, 0.2355], ["As", 0.385, 0.625, 0.2355], ["As", 0.6151, 0.375, 0.2355], ["As", 0.885, 0.125, 0.2355], ["As", 0.6151, 0.875, 0.2355], ["As", 0.885, 0.625, 0.2355], ["Ga", 0.0, 0.25, 0.1884], ["In", 0.25, 0.0, 0.1884], ["Ga", 0.0, 0.75, 0.1884], ["In", 0.25, 0.5, 0.1884], ["Ga", 0.5, 0.25, 0.1884], ["In", 0.75, 0.0, 0.1884], ["Ga", 0.5, 0.75, 0.1884], ["In", 0.75, 0.5, 0.1884], ["As", 0.1151, 0.125, 0.1413], ["As", 0.385, 0.375, 0.1413], ["As", 0.1151, 0.625, 0.1413], ["As", 0.385, 0.875, 0.1413], ["As", 0.6151, 0.125, 0.1413], ["As", 0.885, 0.375, 0.1413], ["As", 0.6151, 0.625, 0.1413], ["As", 0.885, 0.875, 0.1413], ["Ga", 0.9971, 0.0017, 0.0936], ["In", 0.2547, 0.2489, 0.0909], ["Ga", 0.0026, 0.4959, 0.0957], ["In", 0.2474, 0.7558, 0.0941], ["Ga", 0.4953, 0.0037, 0.0936], ["In", 0.7651, 0.2382, 0.0919], ["Ga", 0.4979, 0.4989, 0.0972], ["In", 0.7496, 0.7552, 0.0939], ["As", 0.0949, 0.3593, 0.0474], ["As", 0.4049, 0.1347, 0.0408], ["As", 0.117, 0.8827, 0.045], ["As", 0.3857, 0.6212, 0.0488], ["As", 0.6209, 0.3792, 0.0535], ["As", 0.8744, 0.0953, 0.0418], ["As", 0.5979, 0.8623, 0.0463], ["As", 0.8904, 0.6296, 0.0477], ["Ga", 0.0059, 0.1881, 0.991], ["In", 0.2447, 0.0272, 0.0001], ["Ga", 0.0141, 0.7388, 0.0004], ["In", 0.213, 0.5191, 0.0184], ["Ga", 0.5491, 0.2665, 0.9948], ["In", 0.6641, 0.001, 0.9898], ["Ga", 0.5021, 0.7266, 0.996], ["In", 0.7268, 0.5281, 0.0093], ["Lu", 0.4102, 0.1357, 0.6221], ["O", 0.5144, 0.2199, 0.5767], ["Si", 0.8133, 0.9323, 0.6849], ["O", 0.7651, 0.5094, 0.576], ["O", 0.961, 0.7972, 0.7852], ["Lu", 0.6611, 0.7129, 0.8388], ["O", 0.2085, 0.1395, 0.8433], ["O", 0.4208, 0.3381, 0.839], ["Lu", 0.1217, 0.3155, 0.5926], ["Lu", 0.7476, 0.235, 0.833], ["O", 0.0643, 0.6567, 0.494], ["Lu", 0.1806, 0.1621, 0.9132], ["O", 0.2568, 0.5382, 0.5175], ["Lu", 0.8852, 0.6697, 0.8992], ["Si", 0.2869, 0.3021, 0.675], ["O", 0.8447, 0.0463, 0.8683], ["O", 0.633, 0.4756, 0.5126], ["O", 0.5214, 0.9971, 0.5914], ["Lu", 0.6521, 0.1051, 0.5641], ["O", 0.4253, 0.7429, 0.7845], ["O", 0.0735, 0.1061, 0.5915], ["O", 0.9586, 0.7797, 0.947], ["O", 0.8199, 0.4372, 0.6588], ["O", 0.6007, 0.4612, 0.6372], ["O", 0.9799, 0.2472, 0.5449], ["Lu", 0.3324, 0.6419, 0.568], ["Lu", 0.7369, 0.4867, 0.7542], ["O", 0.9274, 0.5447, 0.7391], ["O", 0.0428, 0.8932, 0.8539], ["Lu", 0.8658, 0.7217, 0.7368], ["O", 0.9591, 0.4971, 0.9157], ["O", 0.2408, 0.3145, 0.5335], ["O", 0.7586, 0.4504, 0.9489], ["O", 0.626, 0.1953, 0.781], ["Si", 0.0593, 0.5577, 0.6065], ["O", 0.4991, 0.558, 0.8526], ["O", 0.2918, 0.9624, 0.7924], ["O", 0.388, 0.2166, 0.6928], ["Lu", 0.6605, 0.0423, 0.7486], ["O", 0.0104, 0.4652, 0.5726], ["Lu", 0.5871, 0.7625, 0.5535], ["O", 0.0538, 0.3544, 0.7942], ["O", 0.2888, 0.8314, 0.7224], ["O", 0.4938, 0.9979, 0.7454], ["O", 0.698, 0.602, 0.699], ["O", 0.2386, 0.7921, 0.8728], ["O", 0.1906, 0.0622, 0.658], ["Lu", 0.7777, 0.6167, 0.637], ["Lu", 0.8068, 0.1614, 0.929], ["Lu", 0.4777, 0.9128, 0.8049], ["O", 0.3383, 0.411, 0.7639], ["Si", 0.9939, 0.1131, 0.5489], ["O", 0.0448, 0.6625, 0.8636], ["Lu", 0.0669, 0.5594, 0.7869], ["O", 0.8683, 0.0513, 0.5561], ["Si", 0.1158, 0.7774, 0.8472], ["O", 0.4269, 0.781, 0.5946], ["Lu", 0.5832, 0.38, 0.5741], ["Lu", 0.4011, 0.9506, 0.9114], ["Si", 0.3912, 0.7474, 0.7336], ["O", 0.372, 0.6105, 0.7203], ["Lu", 0.2326, 0.3235, 0.8188], ["O", 0.4979, 0.7695, 0.7011], ["O", 0.4926, 0.8943, 0.51], ["O", 0.5137, 0.3444, 0.9451], ["O", 0.5691, 0.439, 0.7838], ["Lu", 0.6019, 0.5014, 0.9179], ["O", 0.2856, 0.5959, 0.9078], ["O", 0.7852, 0.9765, 0.9422], ["O", 0.7314, 0.2745, 0.5423], ["O", 0.9606, 0.632, 0.6304], ["O", 0.3968, 0.4607, 0.5743], ["Lu", 0.5375, 0.6056, 0.6738], ["O", 0.1692, 0.7256, 0.8019], ["O", 0.9253, 0.8325, 0.5751], ["Si", 0.6936, 0.3737, 0.661], ["O", 0.4779, 0.6394, 0.5229], ["Lu", 0.6748, 0.9621, 0.8836], ["O", 0.2263, 0.942, 0.9409], ["O", 0.5556, 0.9829, 0.9366], ["O", 0.7227, 0.6052, 0.885], ["O", 0.7119, 0.9041, 0.5549], ["O", 0.3394, 0.1768, 0.7791], ["O", 0.0373, 0.7697, 0.7051], ["O", 0.3356, 0.4324, 0.6817], ["Lu", 0.3161, 0.0325, 0.7205], ["O", 0.2805, 0.274, 0.6244], ["O", 0.165, 0.2871, 0.6976], ["O", 0.7402, 0.6533, 0.7835], ["O", 0.6193, 0.7044, 0.6214], ["O", 0.1424, 0.6568, 0.5869], ["O", 0.5997, 0.6184, 0.9733], ["O", 0.7344, 0.6757, 0.5185], ["Si", 0.2949, 0.4934, 0.7265], ["Lu", 0.0149, 0.4168, 0.6911], ["Lu", 0.8624, 0.3442, 0.5888], ["O", 0.8832, 0.8868, 0.4958], ["Si", 0.3098, 0.0828, 0.8165], ["O", 0.1615, 0.5215, 0.7311], ["O", 0.2842, 0.0581, 0.5804], ["O", 0.5313, 0.8358, 0.8644], ["Lu", 0.1404, 0.4985, 0.8961], ["O", 0.9262, 0.9907, 0.6641], ["O", 0.6743, 0.9477, 0.8072], ["Si", 0.5245, 0.4306, 0.8326], ["O", 0.1414, 0.8922, 0.6012], ["O", 0.1826, 0.33, 0.889], ["Si", 0.8744, 0.394, 0.9285], ["O", 0.4086, 0.7906, 0.9561], ["O", 0.1215, 0.0298, 0.7355], ["O", 0.3568, 0.1306, 0.9223], ["O", 0.1604, 0.1796, 0.9834], ["O", 0.4077, 0.9926, 0.6636], ["Lu", 0.4907, 0.2252, 0.8932], ["O", 0.6702, 0.1763, 0.978], ["O", 0.4226, 0.0533, 0.8469], ["O", 0.8191, 0.9332, 0.7375], ["O", 0.1333, 0.6429, 0.9798], ["O", 0.6881, 0.9842, 0.675], ["O", 0.058, 0.0376, 0.5125], ["Lu", 0.3715, 0.9153, 0.5566], ["O", 0.1285, 0.4751, 0.6384], ["Lu", 0.0832, 0.7834, 0.5434], ["O", 0.8046, 0.8167, 0.8653], ["O", 0.9881, 0.2844, 0.6373], ["O", 0.8405, 0.3107, 0.889], ["O", 0.9491, 0.2705, 0.7262], ["Lu", 0.8747, 0.943, 0.8121], ["O", 0.8579, 0.4849, 0.4982], ["Si", 0.8445, 0.9135, 0.5469], ["O", 0.9182, 0.304, 0.9645], ["Lu", 0.487, 0.2865, 0.753], ["Lu", 0.2432, 0.7501, 0.9412], ["Lu", 0.3312, 0.6435, 0.8428], ["O", 0.8234, 0.7979, 0.6689], ["O", 0.2066, 0.5101, 0.8309], ["O", 0.8984, 0.1594, 0.7968], ["Lu", 0.1221, 0.8575, 0.7532], ["O", 0.6458, 0.3512, 0.7085], ["O", 0.4119, 0.3924, 0.4926], ["Si", 0.1751, 0.0236, 0.6095], ["Si", 0.7535, 0.5381, 0.525], ["Lu", 0.0034, 0.8172, 0.6441], ["O", 0.6201, 0.3746, 0.8636], ["Si", 0.9389, 0.2831, 0.7782], ["Lu", 0.04, 0.1355, 0.6905], ["O", 0.7061, 0.2764, 0.6241], ["O", 0.2596, 0.7861, 0.5272], ["O", 0.6531, 0.1476, 0.8837], ["O", 0.9943, 0.1041, 0.9354], ["Si", 0.3249, 0.4243, 0.5321], ["Lu", 0.9472, 0.9435, 0.9129], ["O", 0.8302, 0.3645, 0.7912], ["O", 0.6316, 0.0995, 0.4961], ["Lu", 0.5389, 0.8884, 0.6486]]}, "structure_after_r2scan": {"lattice_angstrom": [[11.782, 0.0, 0.0], [0.0, 11.782, 0.0], [0.0, 0.0, 31.263]], "sites_fractional": [["Ga", 0.9842, 0.9866, 0.463], ["In", 0.2694, 0.2673, 0.4688], ["Ga", 0.9835, 0.5322, 0.4717], ["In", 0.2292, 0.6877, 0.4713], ["Ga", 0.534, 0.9966, 0.4704], ["In", 0.72, 0.2475, 0.4774], ["Ga", 0.4974, 0.5261, 0.4815], ["In", 0.7755, 0.7616, 0.4619], ["As", 0.1066, 0.3821, 0.4304], ["As", 0.3916, 0.1184, 0.428], ["As", 0.1192, 0.863, 0.4259], ["As", 0.3915, 0.6231, 0.4222], ["As", 0.6057, 0.377, 0.4253], ["As", 0.8785, 0.1383, 0.4281], ["As", 0.6241, 0.8727, 0.4192], ["As", 0.8864, 0.6276, 0.4134], ["Ga", 0.0007, 0.2532, 0.3785], ["In", 0.2487, 0.9988, 0.3791], ["Ga", 0.006, 0.7567, 0.3738], ["In", 0.2473, 0.4957, 0.3778], ["Ga", 0.5023, 0.2507, 0.3775], ["In", 0.7577, 0.0089, 0.3762], ["Ga", 0.4999, 0.751, 0.375], ["In", 0.7418, 0.49, 0.3764], ["As", 0.1151, 0.125, 0.3297], ["As", 0.385, 0.375, 0.3297], ["As", 0.1151, 0.625, 0.3297], ["As", 0.385, 0.875, 0.3297], ["As", 0.6151, 0.125, 0.3297], ["As", 0.885, 0.375, 0.3297], ["As", 0.6151, 0.625, 0.3297], ["As", 0.885, 0.875, 0.3297], ["Ga", 0.0, 0.0, 0.2826], ["In", 0.25, 0.25, 0.2826], ["Ga", 0.0, 0.5, 0.2826], ["In", 0.25, 0.75, 0.2826], ["Ga", 0.5, 0.0, 0.2826], ["In", 0.75, 0.25, 0.2826], ["Ga", 0.5, 0.5, 0.2826], ["In", 0.75, 0.75, 0.2826], ["As", 0.1151, 0.375, 0.2355], ["As", 0.385, 0.125, 0.2355], ["As", 0.1151, 0.875, 0.2355], ["As", 0.385, 0.625, 0.2355], ["As", 0.6151, 0.375, 0.2355], ["As", 0.885, 0.125, 0.2355], ["As", 0.6151, 0.875, 0.2355], ["As", 0.885, 0.625, 0.2355], ["Ga", 0.0, 0.25, 0.1884], ["In", 0.25, 0.0, 0.1884], ["Ga", 0.0, 0.75, 0.1884], ["In", 0.25, 0.5, 0.1884], ["Ga", 0.5, 0.25, 0.1884], ["In", 0.75, 0.0, 0.1884], ["Ga", 0.5, 0.75, 0.1884], ["In", 0.75, 0.5, 0.1884], ["As", 0.1151, 0.125, 0.1413], ["As", 0.385, 0.375, 0.1413], ["As", 0.1151, 0.625, 0.1413], ["As", 0.385, 0.875, 0.1413], ["As", 0.6151, 0.125, 0.1413], ["As", 0.885, 0.375, 0.1413], ["As", 0.6151, 0.625, 0.1413], ["As", 0.885, 0.875, 0.1413], ["Ga", 0.9969, 0.0008, 0.0934], ["In", 0.2539, 0.2491, 0.0908], ["Ga", 0.0023, 0.4962, 0.0955], ["In", 0.2478, 0.7546, 0.094], ["Ga", 0.4953, 0.0028, 0.0934], ["In", 0.7634, 0.239, 0.0919], ["Ga", 0.4987, 0.498, 0.0972], ["In", 0.7493, 0.7549, 0.0941], ["As", 0.0924, 0.3571, 0.0479], ["As", 0.4031, 0.1331, 0.0414], ["As", 0.1152, 0.8798, 0.0453], ["As", 0.3839, 0.6181, 0.0496], ["As", 0.6175, 0.3763, 0.0535], ["As", 0.8716, 0.094, 0.0429], ["As", 0.5949, 0.8588, 0.0478], ["As", 0.8874, 0.6276, 0.0482], ["Ga", 0.0031, 0.1883, 0.9919], ["In", 0.2432, 0.0242, 0.0004], ["Ga", 0.0104, 0.7356, 0.0009], ["In", 0.213, 0.5148, 0.0184], ["Ga", 0.5463, 0.2606, 0.9948], ["In", 0.6652, 0.9967, 0.9918], ["Ga", 0.4978, 0.725, 0.9969], ["In", 0.7227, 0.5268, 0.0102], ["Lu", 0.4029, 0.1364, 0.623], ["O", 0.508, 0.2195, 0.5775], ["Si", 0.8055, 0.93, 0.6857], ["O", 0.7579, 0.5079, 0.5765], ["O", 0.9533, 0.7894, 0.7864], ["Lu", 0.6474, 0.7051, 0.8397], ["O", 0.2025, 0.1393, 0.8454], ["O", 0.412, 0.339, 0.8405], ["Lu", 0.1148, 0.3156, 0.593], ["Lu", 0.7395, 0.2341, 0.8337], ["O", 0.0578, 0.6567, 0.4946], ["Lu", 0.1783, 0.1631, 0.9148], ["O", 0.2509, 0.5396, 0.5177], ["Lu", 0.8769, 0.6688, 0.899], ["Si", 0.2786, 0.3022, 0.6758], ["O", 0.8421, 0.0401, 0.87], ["O", 0.6262, 0.4752, 0.5133], ["O", 0.5153, 0.9968, 0.5922], ["Lu", 0.6462, 0.1043, 0.565], ["O", 0.4199, 0.7427, 0.7855], ["O", 0.0661, 0.1048, 0.5925], ["O", 0.957, 0.7755, 0.9472], ["O", 0.811, 0.4362, 0.6604], ["O", 0.5934, 0.4587, 0.6379], ["O", 0.974, 0.2463, 0.5454], ["Lu", 0.3254, 0.6437, 0.5688], ["Lu", 0.7279, 0.4853, 0.7541], ["O", 0.9174, 0.542, 0.7397], ["O", 0.0336, 0.8868, 0.8548], ["Lu", 0.8565, 0.7194, 0.7371], ["O", 0.9518, 0.4964, 0.9177], ["O", 0.2343, 0.3157, 0.5344], ["O", 0.7519, 0.4466, 0.9507], ["O", 0.6161, 0.1945, 0.783], ["Si", 0.0517, 0.5578, 0.6064], ["O", 0.4925, 0.5574, 0.8534], ["O", 0.285, 0.9616, 0.7944], ["O", 0.3795, 0.217, 0.6939], ["Lu", 0.6537, 0.0423, 0.7501], ["O", 0.0019, 0.4648, 0.573], ["Lu", 0.5817, 0.7621, 0.5537], ["O", 0.0445, 0.3543, 0.796], ["O", 0.2817, 0.8311, 0.7239], ["O", 0.4868, 0.9999, 0.7471], ["O", 0.6875, 0.6017, 0.6996], ["O", 0.2271, 0.7855, 0.8738], ["O", 0.1846, 0.0618, 0.6587], ["Lu", 0.7697, 0.6143, 0.6374], ["Lu", 0.8019, 0.1584, 0.9297], ["Lu", 0.4708, 0.9133, 0.8065], ["O", 0.329, 0.4098, 0.7648], ["Si", 0.9885, 0.1123, 0.5493], ["O", 0.0345, 0.6566, 0.8626], ["Lu", 0.0558, 0.5575, 0.7875], ["O", 0.863, 0.0506, 0.5564], ["Si", 0.1063, 0.7718, 0.847], ["O", 0.4194, 0.7822, 0.5953], ["Lu", 0.5751, 0.3797, 0.5744], ["Lu", 0.3989, 0.9483, 0.9133], ["Si", 0.3843, 0.7465, 0.7346], ["O", 0.3629, 0.6103, 0.7218], ["Lu", 0.2245, 0.3226, 0.8191], ["O", 0.4895, 0.7691, 0.7016], ["O", 0.4897, 0.8928, 0.5104], ["O", 0.5103, 0.338, 0.9456], ["O", 0.5595, 0.4379, 0.7843], ["Lu", 0.5953, 0.4965, 0.9192], ["O", 0.2791, 0.5928, 0.909], ["O", 0.7847, 0.9718, 0.944], ["O", 0.7246, 0.274, 0.5432], ["O", 0.9527, 0.6308, 0.631], ["O", 0.3903, 0.4613, 0.5747], ["Lu", 0.5283, 0.6053, 0.6731], ["O", 0.1631, 0.7231, 0.802], ["O", 0.9188, 0.8326, 0.5758], ["Si", 0.6856, 0.3706, 0.6617], ["O", 0.4717, 0.6395, 0.5237], ["Lu", 0.6704, 0.9568, 0.8853], ["O", 0.2206, 0.9396, 0.9416], ["O", 0.5537, 0.9759, 0.9396], ["O", 0.7141, 0.602, 0.8868], ["O", 0.7064, 0.9038, 0.555], ["O", 0.3309, 0.177, 0.7806], ["O", 0.028, 0.7683, 0.7057], ["O", 0.3272, 0.4326, 0.6827], ["Lu", 0.3089, 0.032, 0.7213], ["O", 0.2724, 0.2741, 0.6253], ["O", 0.157, 0.2872, 0.6986], ["O", 0.7318, 0.6493, 0.7849], ["O", 0.6127, 0.7037, 0.6214], ["O", 0.1339, 0.6579, 0.5872], ["O", 0.5944, 0.6155, 0.9749], ["O", 0.7285, 0.6745, 0.5191], ["Si", 0.286, 0.4933, 0.7275], ["Lu", 0.0061, 0.4165, 0.6911], ["Lu", 0.8555, 0.3422, 0.5893], ["O", 0.8792, 0.8861, 0.4964], ["Si", 0.3026, 0.0825, 0.8178], ["O", 0.1526, 0.5211, 0.732], ["O", 0.2774, 0.0577, 0.5812], ["O", 0.5225, 0.8356, 0.8661], ["Lu", 0.1328, 0.4972, 0.8964], ["O", 0.9188, 0.989, 0.6656], ["O", 0.6667, 0.9485, 0.8088], ["Si", 0.5164, 0.4296, 0.8332], ["O", 0.1346, 0.8916, 0.6024], ["O", 0.1771, 0.3297, 0.8906], ["Si", 0.8683, 0.392, 0.93], ["O", 0.4008, 0.7897, 0.9586], ["O", 0.1141, 0.0285, 0.7364], ["O", 0.3537, 0.1293, 0.9256], ["O", 0.1583, 0.1773, 0.9859], ["O", 0.4033, 0.9942, 0.6651], ["Lu", 0.4841, 0.221, 0.8923], ["O", 0.6696, 0.1723, 0.9805], ["O", 0.4156, 0.0554, 0.8486], ["O", 0.811, 0.9279, 0.7385], ["O", 0.1302, 0.6402, 0.982], ["O", 0.6809, 0.9837, 0.6761], ["O", 0.0534, 0.0358, 0.5134], ["Lu", 0.3667, 0.9166, 0.5564], ["O", 0.1212, 0.4751, 0.6384], ["Lu", 0.0764, 0.7856, 0.543], ["O", 0.7929, 0.8111, 0.8653], ["O", 0.9807, 0.2837, 0.6379], ["O", 0.8336, 0.3096, 0.8904], ["O", 0.9421, 0.2702, 0.7273], ["Lu", 0.8644, 0.9345, 0.8135], ["O", 0.8515, 0.4843, 0.4987], ["Si", 0.839, 0.9132, 0.5471], ["O", 0.9131, 0.3032, 0.9662], ["Lu", 0.4786, 0.2844, 0.7535], ["Lu", 0.236, 0.7476, 0.9421], ["Lu", 0.3218, 0.6415, 0.8429], ["O", 0.8153, 0.7961, 0.6693], ["O", 0.1986, 0.5079, 0.8315], ["O", 0.8892, 0.1612, 0.7983], ["Lu", 0.1139, 0.8556, 0.7534], ["O", 0.6367, 0.3475, 0.7091], ["O", 0.4059, 0.3928, 0.4932], ["Si", 0.1684, 0.023, 0.6102], ["Si", 0.7472, 0.5366, 0.5255], ["Lu", 0.9966, 0.8154, 0.6443], ["O", 0.6126, 0.3722, 0.8638], ["Si", 0.9304, 0.2837, 0.7792], ["Lu", 0.0334, 0.1348, 0.691], ["O", 0.7001, 0.2732, 0.6252], ["O", 0.254, 0.7869, 0.5278], ["O", 0.6482, 0.144, 0.8854], ["O", 0.9924, 0.1046, 0.9372], ["Si", 0.3184, 0.4256, 0.5323], ["Lu", 0.9484, 0.9433, 0.9144], ["O", 0.8213, 0.365, 0.7923], ["O", 0.6273, 0.099, 0.4969], ["Lu", 0.5318, 0.8883, 0.649]]}, "definitions": "The barrier for holes is the channel's valence edge less the insulator's, and that for electrons is the insulator's conduction edge less the channel's. By our own rule, the glass's valence edge passes over one filled level for every 20 anions, which in oxides usually puts it 0.2 to 0.7 eV under the highest, and with nitrogen can put it further. Its conduction edge passes over up to as many empty levels that are spread over fewer than ten atoms.", "run_times": ["r²SCAN and HSE06 on the channel's crystal in our DFT code (8 atoms): 279 s on 16 vCPUs (AMD EPYC).", "melt, quench and vibrations of the glass with PET-MAD, 6 runs (106 atoms): 915 to 2,769 s each on 4 vCPUs (AMD EPYC, Intel Xeon).", "r²SCAN relaxation of the glass in our DFT code, 6 runs (106 atoms): 252 to 762 s each on 16 vCPUs (AMD EPYC, Intel Xeon).", "levels of the glass in our DFT code, once with HSE06 and twice with dielectric-dependent PBE0, 6 runs (106 atoms): 599 to 794 s each on 16 vCPUs (Intel Xeon).", "melt and quench of the insulator on the channel with PET-MAD, 10 runs (243 atoms): 1,129 to 1,795 s each on 16 vCPUs (AMD EPYC).", "r²SCAN relaxation of the stack in our DFT code, 10 runs (243 atoms): 319 to 758 s each on 16 vCPUs (AMD EPYC, Intel Xeon)."]}